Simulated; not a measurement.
{"title": "Electromigration: the electrons' wind on dissolved Hf as it jumps into a vacancy of Al", "method": "Plane-wave PAW DFT, at 570 eV with a Fermi–Dirac smearing of 0.1 eV and no spin–orbit coupling, in a cell of 64 sites at the cold lattice. r²SCAN relaxed this named jump's ends, from shaken starts, and its path, by a nudged elastic band of five images, and searched its start and top for lower electronic states. Other routes through the crystal weren't searched here. On a spline through that band, and with no further relaxation, 11 images (half of them by symmetry) gave self-consistent Hamiltonians on 5×5×5 k-points, which the program projected on s, p and d orbitals on 2×2×2. The highest energy is that of a parabola through the top three. The wind is from our own script, and not from that program. It sets each Hamiltonian into the infinite crystal, solves for the scattered waves at the Fermi level (broadened by 0.06 eV) to all orders, fills them as a current would with one relaxation time for all, and sums their work on the atom and its yielding neighbours. Between images it interpolates the Hamiltonians by a cubic, and takes more points of that wherever the force peaks. PBEsol, RPBE and LAK take the same path, scaled to each one's own volume of the crystal, and start from the same spin state. This is a jump in the bulk, whereas atoms in a thin line mostly move along its boundaries and faces. LAK's energies aren't given.", "our tests": "From cells of 64 sites to ones of 108 or 125, r²SCAN's K changed by 1 to 11% for the own atoms of Al, Cu and Mo, by 9 µΩ·cm (over half of a value near zero) for Rh's, and by 40% for Ni in NiAl. From about 100 sites to twice as many, it changed by 7% for that jump and by 4% for one of Al in CuAl2. Twice as many images changed it by 2% or less for Mn in Cu and Nb in Al3Nb, by 3 and 12 µΩ·cm (17% and nearly all, of values near zero) for Ir in IrAl and Rh in RhSi, and by 6 to 48% for Co in Cu, Rh, Ir, W and Co2Si, whose electronic state seems to switch on the way. A band of 11 images changed it by at most 5% in five crooked jumps, and twice the broadening raised Mo's by 11%. On unrelaxed jumps in PBEsol, a rough second route through the program's own linear response gave the force at the top within about 15% in Cu and Al and 35% in Mo. The single relaxation time is untested, and matters most where electrons and holes nearly cancel.", "lab check": "This method missed its lab check. Against 14 firmly measured effective charges times resistivities, nearly all in noble or simple metals, the main method had the wrong sign in 1 (sodium, whose cold cell distorted), and erred by a factor of 1.7 on average, with a wrong sign counted as tenfold. Against 14 less certain ones it had the wrong sign in 4, and the factor was 3.3. In transition metals its sign was wrong in 3 of 4. Most measurements include the direct force, and laboratories differ severalfold. We found none for Ru, Mo, Rh, Ir, W or a compound.", "host": {"formula": "Al", "structure": "fcc", "space group": "Fm-3m (225)", "a, b and c in r²SCAN, Å": [3.995, 3.995, 3.995]}, "jump": {"sites": "from the Al site to another", "length, Å": 2.83, "in units of a, b and c": [0.0, 0.5, 0.5]}, "result": {"about": "K is the current's work over the whole jump, divided by the jump's length, the charge e and the current density. It's negative where the atom is pushed along the electrons' flow, towards the anode, and K over the metal's resistivity is the wind's part of this jump's effective charge Z*. The field's direct force isn't in it. An element's measured Z* combines all the jumps that carry it through the crystal, and a solute's also has the flow of vacancies around it.", "the wind's coefficient K, in µΩ·cm, for a current along the jump": {"r²SCAN": -642, "PBEsol": -656, "RPBE": -624, "LAK": -623}, "K with the Fermi level 0.05 eV lower and higher, in r²SCAN": [-629, -654], "direction": "As calculated, with the current along the jump, the wind pushes it along the electrons' flow in each method, and their range is 5% of their mean.", "the size of its mean force at 10 MA/cm², in r²SCAN, eV/µm": 0.64, "the highest energy over the start, with no current, eV": {"r²SCAN": 1.2, "PBEsol": 1.1, "RPBE": 1.04}, "rates": {"about": "The common logarithm of (kT/h) exp(−E/kT), per second, for this jump once the vacancy is there, with the highest energy as E. The prefactor is assumed, so it may be a power of ten or two off. In our tests, larger cells changed such barriers by up to 7%, or by up to about 2.5 powers of ten at 105 °C.", "105 °C": {"r²SCAN": -3.1, "PBEsol": -1.8, "RPBE": -1.0}, "400 °C": {"r²SCAN": 4.2, "PBEsol": 4.9, "RPBE": 5.4}}}, "along the path, in r²SCAN": {"the atom's progress along the jump at each image, Å": [0.07, 0.24, 0.48, 0.78, 1.1, 1.41, 1.73, 2.05, 2.35, 2.58, 2.75], "energy at each image, eV": [0.0, 0.06, 0.28, 0.69, 1.06, 1.2, 1.06, 0.69, 0.28, 0.06, 0.0], "K in each stretch between images, µΩ·cm": [-826, -761, -684, -618, -581, -581, -619, -682, -761, -826], "its nearest atoms in r²SCAN, Å": {"at the start": ["5 Al at 2.84", "1 Al at 2.85", "4 Al at 2.87", "1 Al at 2.90"], "at the top": ["4 Al at 2.71", "4 Al at 3.05"]}, "the whole defect's resistivity, µΩ·cm per at.%": {"by our script, with Ziman's formula, along the jump": {"at the start": 6.85, "at the middle image": 4.39}, "at the start, as a mean over directions": {"by that formula": 7.02, "by the program's own solver, in r²SCAN": 6.94}}}, "series": ["The electrons' wind on dissolved Hf in conductors for wiring", "The electrons' wind on atoms that jump 2.83 Å into a vacancy of Al"], "structures, in r²SCAN": {"crystal": {"primitive vectors, Å": [[0.0, 1.9977, 1.9977], [1.9977, 0.0, 1.9977], [1.9977, 1.9977, 0.0]], "atoms, Å": ["Al 0 0 0"], "supercell, in primitive vectors": [[4, 0, 0], [0, 4, 0], [0, 0, 4]]}, "the jump's two sites, Å": [[0.0, 0.0, 0.0], [0.0, 1.9977, 1.9977]], "the atom and its nearest at the start, from its first site": ["Hf 0.003 0.051 0.049", "Al 2.041 2.023 0.031", "Al 2.04 0.034 2.022", "Al -2.04 2.017 0.034", "Al -2.041 0.031 2.019", "Al 0.005 2.014 -2.009", "Al -0.004 -2.007 2.013", "Al 2.006 0.009 -2.001", "Al 2.005 -1.999 0.007", "Al -2.008 -1.997 0.009", "Al -2.007 0.008 -2.001", "Al 0.001 -2.001 -2", "Al 0.003 3.909 0.055", "Al -0.005 0.055 3.908", "Al 4.032 -0.006 -0.003", "Al -4.031 -0.002 -0.001", "Al -0.002 -4.007 0.001", "Al 0.001 0.001 -4.01"], "the atom and its nearest at the top, from its first site": ["Hf 0 0.999 0.999", "Al 2.265 2.054 -0.056", "Al -2.265 -0.056 2.053", "Al 2.267 -0.057 2.053", "Al -2.267 2.054 -0.055", "Al -0.001 1.974 -1.886", "Al 0.001 0.024 3.884", "Al -0.002 -1.888 1.977", "Al 0.002 3.885 0.02", "Al -1.932 1.979 3.891", "Al 1.932 0.019 -1.893", "Al -1.936 3.894 1.979", "Al 1.936 -1.896 0.019", "Al -1.939 -1.898 0.019", "Al 1.939 3.896 1.979", "Al 1.945 1.981 3.896", "Al -1.945 0.016 -1.899", "Al 0.001 3.985 3.983", "Al -0.001 -1.988 -1.985"]}, "run_times": ["r²SCAN relaxation of the perfect crystal (1 atoms): 3 s on 8 vCPUs (AMD EPYC).", "r²SCAN relaxations and nudged elastic band in the DFT code (63 atoms): 697 s on 16 vCPUs (Intel Xeon).", "r²SCAN single points along a jump, with their models in local orbitals, in the DFT code (63 atoms): 836 s on 16 vCPUs (AMD EPYC 9755).", "PBEsol stresses of the perfect crystal, for its volume, in the DFT code (1 atoms): 5 s on 8 vCPUs (AMD EPYC).", "PBEsol single points along a jump, with their models in local orbitals, in the DFT code (63 atoms): 722 s on 16 vCPUs (AMD EPYC 9755).", "RPBE stresses of the perfect crystal, for its volume, in the DFT code (1 atoms): 6 s on 8 vCPUs (AMD EPYC).", "RPBE single points along a jump, with their models in local orbitals, in the DFT code (63 atoms): 782 s on 16 vCPUs (Intel Xeon Platinum 8488C).", "LAK stresses of the perfect crystal, for its volume, in the DFT code (1 atoms): 6 s on 8 vCPUs (AMD EPYC).", "LAK single points along a jump, with their models in local orbitals, in the DFT code (63 atoms): 937 s on 16 vCPUs (AMD EPYC 9755).", "r²SCAN residual resistivity in the DFT code (63 atoms): 83 s on 16 vCPUs (Intel Xeon)."]}